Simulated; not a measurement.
{"material": "amorphous Y₀.₈Ti₀.₂O₁.₆ on 4H-SiC", "family": "amorphous insulators on GaN and silicon carbide", "design": {"channel": "4H-SiC", "host": "Y", "guest": "Ti", "share": 0.2, "nitrogen": 0}, "what": "one periodic stack of partly crystallised Y₀.₈Ti₀.₂O₁.₆ and 4H-SiC(0001), with two interfaces", "formula": "Ti7Y28C120H24O68Si120", "method": "Quenched from the melt with the learned potential PET-MAD, and partly relaxed in r²SCAN with the channel's inner planes held. The barriers use this stack's line-up, HSE06 edges for the channel, and dielectric-dependent PBE0 edges for the vibrating glass. The channel is two mirrored halves, whose backs are capped with hydrogen and face each other across a gap.", "check_against_measurements": {"summary": "Barriers for holes were compared with 18 photoemission values from three groups, mostly of simple oxides on GaN. A change of insulator within one group's values was 0.63 eV off, against 1.03 eV for predicting no change, but among the metal oxides alone it was hardly better than predicting no change. Barriers for electrons failed the same check (1.6 eV off, no better than no change), and oxynitrides, the interface's own dipole and the other properties are unchecked.", "properties": {"barrier for holes": {"bar": "missed, with an error in a change of 0.63 eV, where 0.5 was allowed and predicting no change gives 1.03", "least_change_taken_as_resolved": "0.65 eV"}}, "failed": {"barrier for electrons": "an error in a change of 1.63 eV, against a bar of 0.50 and 1.60 for predicting no change"}}, "known_limit": "Against 12 measured cases on GaN and SiC, ten of this method's conduction edges were within about 0.8 eV, as often high as low. MgO's was about 3 eV too low, and that of an oxide of Al and Ti 1.5 eV too high. So a change in the barrier for electrons between insulators was no better than predicting none.", "caveats": ["By our own rule, a cell is partly crystallised if its cations' strongest Bragg peak is over half a perfect crystal's. Glassy ones have 0.15 to 0.4 of it, and some lie between.", "The hybrid's gaps of these glasses can miss those of real films by about 2 eV either way. Silica's is 9.9 eV against a measured 8.9 (Afanas'ev and Stesmans, 2000), and MgO's barriers on GaN are 2.3 eV for holes and 0.1 for electrons, against a measured 1.2 and 2.8 (Supardan and colleagues, 2019)."], "quench_ps": 13.8, "partly_crystallised": true, "strongest_bragg_peak_of_the_cations": 0.6, "barriers_ev": {"electrons": 0.044, "holes": 2.323}, "r2scan_gap_at_one_k_point_ev": 1.933, "largest_force_left_ev_angstrom": 0.247, "structure_from_learned_potential": {"lattice_angstrom": [[9.228, 5.328, 0.0], [-9.228, 5.328, 0.0], [0.0, 0.0, 44.662]], "sites_fractional": [["Si", 0.0026, 0.5101, 0.614], ["Si", 0.1773, 0.8386, 0.611], ["Si", 0.004, 0.9974, 0.6147], ["Si", 0.1649, 0.3325, 0.6157], ["Si", 0.3354, 0.6669, 0.6139], ["Si", 0.3366, 0.1697, 0.6136], ["Si", 0.4999, 0.4987, 0.6152], ["Si", 0.6696, 0.8342, 0.6153], ["Si", 0.5026, 0.0036, 0.613], ["Si", 0.6716, 0.3398, 0.6136], ["Si", 0.8328, 0.6677, 0.6118], ["Si", 0.8327, 0.166, 0.614], ["C", 0.1715, 0.6688, 0.5988], ["C", 0.3392, 0.0059, 0.5983], ["C", 0.1675, 0.1679, 0.6004], ["C", 0.3327, 0.4989, 0.6011], ["C", 0.5029, 0.8352, 0.6006], ["C", 0.5024, 0.3357, 0.5997], ["C", 0.6651, 0.6675, 0.5997], ["C", 0.8362, 0.9998, 0.6007], ["C", 0.6686, 0.1692, 0.5998], ["C", 0.8359, 0.5035, 0.5987], ["C", 0.0045, 0.8332, 0.5993], ["C", 0.0001, 0.3371, 0.6013], ["Si", 0.1673, 0.6665, 0.5568], ["Si", 0.3346, 0.0015, 0.5566], ["Si", 0.1666, 0.1671, 0.5578], ["Si", 0.333, 0.4994, 0.5579], ["Si", 0.5007, 0.8335, 0.5576], ["Si", 0.5003, 0.3339, 0.5575], ["Si", 0.6658, 0.6667, 0.5574], ["Si", 0.8338, 0.9997, 0.5578], ["Si", 0.6668, 0.167, 0.5573], ["Si", 0.8336, 0.5003, 0.5569], ["Si", 0.0007, 0.8335, 0.557], ["Si", 0.0001, 0.334, 0.558], ["C", 0.1667, 0.5, 0.5432], ["C", 0.3333, 0.8333, 0.5432], ["C", 0.1667, 1.0, 0.5432], ["C", 0.3333, 0.3333, 0.5432], ["C", 0.5, 0.6667, 0.5432], ["C", 0.5, 0.1667, 0.5432], ["C", 0.6667, 0.5, 0.5432], ["C", 0.8333, 0.8333, 0.5432], ["C", 0.6667, 1.0, 0.5432], ["C", 0.8333, 0.3333, 0.5432], ["C", 0.0, 0.6667, 0.5432], ["C", 0.0, 0.1667, 0.5432], ["Si", 0.1667, 0.5, 0.5008], ["Si", 0.3333, 0.8333, 0.5008], ["Si", 0.1667, 1.0, 0.5008], ["Si", 0.3333, 0.3333, 0.5008], ["Si", 0.5, 0.6667, 0.5008], ["Si", 0.5, 0.1667, 0.5008], ["Si", 0.6667, 0.5, 0.5008], ["Si", 0.8333, 0.8333, 0.5008], ["Si", 0.6667, 1.0, 0.5008], ["Si", 0.8333, 0.3333, 0.5008], ["Si", 0.0, 0.6667, 0.5008], ["Si", 0.0, 0.1667, 0.5008], ["C", 0.1667, 0.6667, 0.4867], ["C", 0.3333, 0.0, 0.4867], ["C", 0.1667, 0.1667, 0.4867], ["C", 0.3333, 0.5, 0.4867], ["C", 0.5, 0.8333, 0.4867], ["C", 0.5, 0.3333, 0.4867], ["C", 0.6667, 0.6667, 0.4867], ["C", 0.8333, 0.0, 0.4867], ["C", 0.6667, 0.1667, 0.4867], ["C", 0.8333, 0.5, 0.4867], ["C", 0.0, 0.8333, 0.4867], ["C", 0.0, 0.3333, 0.4867], ["Si", 0.1667, 0.6667, 0.4445], ["Si", 0.3333, 0.0, 0.4445], ["Si", 0.1667, 0.1667, 0.4445], ["Si", 0.3333, 0.5, 0.4445], ["Si", 0.5, 0.8333, 0.4445], ["Si", 0.5, 0.3333, 0.4445], ["Si", 0.6667, 0.6667, 0.4445], ["Si", 0.8333, 0.0, 0.4445], ["Si", 0.6667, 0.1667, 0.4445], ["Si", 0.8333, 0.5, 0.4445], ["Si", 0.0, 0.8333, 0.4445], ["Si", 0.0, 0.3333, 0.4445], ["C", 1.0, 0.5, 0.4305], ["C", 0.1667, 0.8333, 0.4305], ["C", 0.0, 0.0, 0.4305], ["C", 0.1667, 0.3333, 0.4305], ["C", 0.3333, 0.6667, 0.4305], ["C", 0.3333, 0.1667, 0.4305], ["C", 0.5, 0.5, 0.4305], ["C", 0.6667, 0.8333, 0.4305], ["C", 0.5, 1.0, 0.4305], ["C", 0.6667, 0.3333, 0.4305], ["C", 0.8333, 0.6667, 0.4305], ["C", 0.8333, 0.1667, 0.4305], ["Si", 1.0, 0.5, 0.3881], ["Si", 0.1667, 0.8333, 0.3881], ["Si", 0.0, 0.0, 0.3881], ["Si", 0.1667, 0.3333, 0.3881], ["Si", 0.3333, 0.6667, 0.3881], ["Si", 0.3333, 0.1667, 0.3881], ["Si", 0.5, 0.5, 0.3881], ["Si", 0.6667, 0.8333, 0.3881], ["Si", 0.5, 1.0, 0.3881], ["Si", 0.6667, 0.3333, 0.3881], ["Si", 0.8333, 0.6667, 0.3881], ["Si", 0.8333, 0.1667, 0.3881], ["C", 0.1667, 0.6667, 0.374], ["C", 0.3333, 0.0, 0.374], ["C", 0.1667, 0.1667, 0.374], ["C", 0.3333, 0.5, 0.374], ["C", 0.5, 0.8333, 0.374], ["C", 0.5, 0.3333, 0.374], ["C", 0.6667, 0.6667, 0.374], ["C", 0.8333, 0.0, 0.374], ["C", 0.6667, 0.1667, 0.374], ["C", 0.8333, 0.5, 0.374], ["C", 0.0, 0.8333, 0.374], ["C", 0.0, 0.3333, 0.374], ["H", 0.1667, 0.6667, 0.35], ["H", 0.3333, 0.0, 0.35], ["H", 0.1667, 0.1667, 0.35], ["H", 0.3333, 0.5, 0.35], ["H", 0.5, 0.8333, 0.35], ["H", 0.5, 0.3333, 0.35], ["H", 0.6667, 0.6667, 0.35], ["H", 0.8333, 0.0, 0.35], ["H", 0.6667, 0.1667, 0.35], ["H", 0.8333, 0.5, 0.35], ["H", 0.0, 0.8333, 0.35], ["H", 0.0, 0.3333, 0.35], ["Si", 0.0006, 0.5072, 0.0006], ["Si", 0.164, 0.8361, 0.0006], ["Si", 0.0029, 0.0073, 0.0003], ["Si", 0.1663, 0.335, 0.0002], ["Si", 0.329, 0.667, 0.9997], ["Si", 0.3309, 0.1693, 0.0008], ["Si", 0.4946, 0.5017, 0.9986], ["Si", 0.6638, 0.8347, 0.9996], ["Si", 0.4959, 0.9999, 0.0004], ["Si", 0.668, 0.3368, 0.9978], ["Si", 0.8288, 0.6698, 0.9987], ["Si", 0.8326, 0.1709, 0.9996], ["C", 0.1666, 0.6707, 0.0147], ["C", 0.3312, 0.0024, 0.0144], ["C", 0.1673, 0.1709, 0.0152], ["C", 0.3308, 0.5021, 0.0141], ["C", 0.4968, 0.8335, 0.0137], ["C", 0.5007, 0.3366, 0.0127], ["C", 0.662, 0.6676, 0.0137], ["C", 0.832, 0.0026, 0.0134], ["C", 0.6647, 0.1688, 0.0133], ["C", 0.8313, 0.5027, 0.0134], ["C", 0.9973, 0.8362, 0.0136], ["C", 0.9996, 0.3373, 0.0136], ["Si", 0.1668, 0.6673, 0.0566], ["Si", 0.3329, 0.0004, 0.0565], ["Si", 0.1669, 0.1674, 0.0568], ["Si", 0.3332, 0.5005, 0.0563], ["Si", 0.4994, 0.833, 0.0562], ["Si", 0.5007, 0.3344, 0.0557], ["Si", 0.6657, 0.6666, 0.0559], ["Si", 0.8329, 0.0002, 0.056], ["Si", 0.6664, 0.1673, 0.0559], ["Si", 0.8325, 0.5002, 0.0559], ["Si", 0.9992, 0.8336, 0.0561], ["Si", 1.0, 0.334, 0.0562], ["C", 0.1667, 0.5, 0.0703], ["C", 0.3333, 0.8333, 0.0703], ["C", 0.1667, 1.0, 0.0703], ["C", 0.3333, 0.3333, 0.0703], ["C", 0.5, 0.6667, 0.0703], ["C", 0.5, 0.1667, 0.0703], ["C", 0.6667, 0.5, 0.0703], ["C", 0.8333, 0.8333, 0.0703], ["C", 0.6667, 1.0, 0.0703], ["C", 0.8333, 0.3333, 0.0703], ["C", 0.0, 0.6667, 0.0703], ["C", 0.0, 0.1667, 0.0703], ["Si", 0.1667, 0.5, 0.1128], ["Si", 0.3333, 0.8333, 0.1128], ["Si", 0.1667, 1.0, 0.1128], ["Si", 0.3333, 0.3333, 0.1128], ["Si", 0.5, 0.6667, 0.1128], ["Si", 0.5, 0.1667, 0.1128], ["Si", 0.6667, 0.5, 0.1128], ["Si", 0.8333, 0.8333, 0.1128], ["Si", 0.6667, 1.0, 0.1128], ["Si", 0.8333, 0.3333, 0.1128], ["Si", 0.0, 0.6667, 0.1128], ["Si", 0.0, 0.1667, 0.1128], ["C", 0.1667, 0.6667, 0.1269], ["C", 0.3333, 0.0, 0.1269], ["C", 0.1667, 0.1667, 0.1269], ["C", 0.3333, 0.5, 0.1269], ["C", 0.5, 0.8333, 0.1269], ["C", 0.5, 0.3333, 0.1269], ["C", 0.6667, 0.6667, 0.1269], ["C", 0.8333, 0.0, 0.1269], ["C", 0.6667, 0.1667, 0.1269], ["C", 0.8333, 0.5, 0.1269], ["C", 0.0, 0.8333, 0.1269], ["C", 0.0, 0.3333, 0.1269], ["Si", 0.1667, 0.6667, 0.1691], ["Si", 0.3333, 0.0, 0.1691], ["Si", 0.1667, 0.1667, 0.1691], ["Si", 0.3333, 0.5, 0.1691], ["Si", 0.5, 0.8333, 0.1691], ["Si", 0.5, 0.3333, 0.1691], ["Si", 0.6667, 0.6667, 0.1691], ["Si", 0.8333, 0.0, 0.1691], ["Si", 0.6667, 0.1667, 0.1691], ["Si", 0.8333, 0.5, 0.1691], ["Si", 0.0, 0.8333, 0.1691], ["Si", 0.0, 0.3333, 0.1691], ["C", 1.0, 0.5, 0.1831], ["C", 0.1667, 0.8333, 0.1831], ["C", 0.0, 0.0, 0.1831], ["C", 0.1667, 0.3333, 0.1831], ["C", 0.3333, 0.6667, 0.1831], ["C", 0.3333, 0.1667, 0.1831], ["C", 0.5, 0.5, 0.1831], ["C", 0.6667, 0.8333, 0.1831], ["C", 0.5, 1.0, 0.1831], ["C", 0.6667, 0.3333, 0.1831], ["C", 0.8333, 0.6667, 0.1831], ["C", 0.8333, 0.1667, 0.1831], ["Si", 1.0, 0.5, 0.2255], ["Si", 0.1667, 0.8333, 0.2255], ["Si", 0.0, 0.0, 0.2255], ["Si", 0.1667, 0.3333, 0.2255], ["Si", 0.3333, 0.6667, 0.2255], ["Si", 0.3333, 0.1667, 0.2255], ["Si", 0.5, 0.5, 0.2255], ["Si", 0.6667, 0.8333, 0.2255], ["Si", 0.5, 1.0, 0.2255], ["Si", 0.6667, 0.3333, 0.2255], ["Si", 0.8333, 0.6667, 0.2255], ["Si", 0.8333, 0.1667, 0.2255], ["C", 0.1667, 0.6667, 0.2396], ["C", 0.3333, 0.0, 0.2396], ["C", 0.1667, 0.1667, 0.2396], ["C", 0.3333, 0.5, 0.2396], ["C", 0.5, 0.8333, 0.2396], ["C", 0.5, 0.3333, 0.2396], ["C", 0.6667, 0.6667, 0.2396], ["C", 0.8333, 0.0, 0.2396], ["C", 0.6667, 0.1667, 0.2396], ["C", 0.8333, 0.5, 0.2396], ["C", 0.0, 0.8333, 0.2396], ["C", 0.0, 0.3333, 0.2396], ["H", 0.1667, 0.6667, 0.2636], ["H", 0.3333, 0.0, 0.2636], ["H", 0.1667, 0.1667, 0.2636], ["H", 0.3333, 0.5, 0.2636], ["H", 0.5, 0.8333, 0.2636], ["H", 0.5, 0.3333, 0.2636], ["H", 0.6667, 0.6667, 0.2636], ["H", 0.8333, 0.0, 0.2636], ["H", 0.6667, 0.1667, 0.2636], ["H", 0.8333, 0.5, 0.2636], ["H", 0.0, 0.8333, 0.2636], ["H", 0.0, 0.3333, 0.2636], ["O", 0.3849, 0.505, 0.7532], ["O", 0.1164, 0.3275, 0.7945], ["Y", 0.7095, 0.8991, 0.7963], ["Y", 0.5308, 0.196, 0.6792], ["O", 0.5659, 0.1892, 0.8374], ["Y", 0.7336, 0.1683, 0.8654], ["O", 0.1749, 0.334, 0.9634], ["O", 0.1274, 0.5139, 0.915], ["O", 0.7995, 0.3994, 0.887], ["O", 0.6718, 0.5631, 0.8809], ["O", 0.9142, 0.8987, 0.7922], ["Y", 0.728, 0.0054, 0.6894], ["O", 0.216, 0.7824, 0.7041], ["O", 0.8232, 0.1597, 0.6507], ["Y", 0.0197, 0.759, 0.6769], ["O", 0.8378, 0.1804, 0.9629], ["O", 0.4964, 0.002, 0.6508], ["O", 0.6802, 0.3497, 0.6498], ["O", 0.6732, 0.8328, 0.6526], ["O", 0.9687, 0.6713, 0.9124], ["Y", 0.9917, 0.7514, 0.8138], ["Ti", 0.1209, 0.6939, 0.935], ["O", 0.3175, 0.6599, 0.9622], ["Y", 0.3574, 0.5454, 0.8054], ["Y", 0.6527, 0.6334, 0.9306], ["O", 0.8827, 0.3564, 0.7782], ["O", 0.387, 0.3287, 0.805], ["O", 0.4234, 0.6172, 0.911], ["Ti", 0.1005, 0.2886, 0.873], ["O", 0.1634, 0.1293, 0.7576], ["Y", 0.5827, 0.4136, 0.8357], ["O", 0.3258, 0.1666, 0.9639], ["O", 0.3681, 0.1751, 0.7131], ["O", 0.4841, 0.9918, 0.9638], ["O", 0.8287, 0.6707, 0.6483], ["Y", 0.2433, 0.9576, 0.7389], ["Y", 0.6617, 0.1834, 0.7557], ["O", 0.008, 0.5339, 0.6506], ["O", 0.9016, 0.8041, 0.857], ["O", 0.0339, 0.0188, 0.9106], ["Y", 0.1646, 0.1464, 0.6821], ["O", 0.9261, 0.2125, 0.9], ["Y", 0.4151, 0.9751, 0.8183], ["Ti", 0.0112, 0.4071, 0.8104], ["O", 0.8418, 0.6557, 0.7111], ["O", 0.4332, 0.062, 0.7699], ["Y", 0.6678, 0.6504, 0.6796], ["O", 0.6842, 0.7989, 0.7197], ["Y", 0.8804, 0.3577, 0.9299], ["Y", 0.2363, 0.6507, 0.8687], ["Y", 0.1215, 0.9369, 0.8769], ["O", 0.6912, 0.8374, 0.9068], ["Y", 0.9796, 0.35, 0.6773], ["Y", 0.4942, 0.1564, 0.9335], ["Y", 0.4201, 0.3186, 0.7553], ["O", 0.5809, 0.6348, 0.8216], ["Y", 0.1543, 0.1345, 0.8073], ["O", 0.012, 0.4345, 0.7227], ["Ti", 0.3473, 0.8257, 0.673], ["O", 0.66, 0.8378, 0.9626], ["O", 0.4895, 0.8846, 0.7024], ["O", 0.8174, 0.5325, 0.8309], ["O", 0.791, 0.0642, 0.7604], ["O", 0.1515, 0.5925, 0.811], ["O", 0.3397, 0.1672, 0.6503], ["O", 0.6977, 0.1857, 0.7076], ["O", 0.8132, 0.6683, 0.9629], ["O", 0.0741, 0.9403, 0.7079], ["Ti", 0.1876, 0.1512, 0.9324], ["O", 0.673, 0.3317, 0.9604], ["O", 0.2756, 0.8049, 0.9097], ["O", 0.4783, 0.794, 0.7811], ["O", 0.303, 0.1126, 0.9073], ["O", 0.5011, 0.4982, 0.6516], ["O", 0.0137, 0.9813, 0.651], ["O", 0.0302, 0.7573, 0.7621], ["O", 0.1597, 0.8292, 0.964], ["O", 0.2026, 0.9628, 0.8255], ["O", 0.7265, 0.9864, 0.8388], ["O", 0.9732, 0.1544, 0.7042], ["Y", 0.8946, 0.5311, 0.7438], ["Y", 0.4607, 0.723, 0.737], ["O", 0.2077, 0.8476, 0.6475], ["O", 0.4182, 0.8155, 0.8473], ["O", 0.3365, 0.6769, 0.6514], ["Y", 0.8512, 0.0231, 0.9321], ["Ti", 0.2732, 0.4902, 0.9336], ["Ti", 0.8664, 0.5881, 0.8738], ["O", 0.1088, 0.1444, 0.8553], ["O", 0.1514, 0.322, 0.6528], ["O", 0.222, 0.3181, 0.9095], ["O", 0.958, 0.3165, 0.8465], ["Y", 0.6871, 0.7767, 0.8611], ["O", 0.4787, 0.5018, 0.9619], ["O", 0.02, 0.0341, 0.9643], ["O", 0.6187, 0.0776, 0.9089], ["Y", 0.4942, 0.8451, 0.9282], ["Y", 0.9077, 0.8684, 0.7414], ["Y", 0.0083, 0.2525, 0.7492], ["O", 0.0662, 0.7011, 0.859], ["O", 0.0081, 0.5246, 0.964], ["O", 0.2447, 0.453, 0.8538], ["O", 0.6537, 0.3859, 0.7521]]}, "structure_after_r2scan": {"lattice_angstrom": [[9.228, 5.328, 0.0], [-9.228, 5.328, 0.0], [0.0, 0.0, 44.662]], "sites_fractional": [["Si", 0.0025, 0.5026, 0.6141], ["Si", 0.1747, 0.8356, 0.6126], ["Si", 0.0015, 0.9973, 0.6139], ["Si", 0.1662, 0.3286, 0.6158], ["Si", 0.3355, 0.6645, 0.6135], ["Si", 0.3373, 0.1667, 0.6137], ["Si", 0.499, 0.4957, 0.6147], ["Si", 0.6701, 0.8301, 0.6147], ["Si", 0.5017, 0.0, 0.6125], ["Si", 0.671, 0.3386, 0.6138], ["Si", 0.8391, 0.6681, 0.6121], ["Si", 0.8315, 0.1618, 0.6137], ["C", 0.17, 0.6662, 0.5995], ["C", 0.3372, 0.0012, 0.5988], ["C", 0.1689, 0.1658, 0.6002], ["C", 0.3325, 0.4969, 0.6008], ["C", 0.5031, 0.8323, 0.6003], ["C", 0.502, 0.3332, 0.5995], ["C", 0.6679, 0.6641, 0.6], ["C", 0.8342, 0.9974, 0.5998], ["C", 0.668, 0.1677, 0.6], ["C", 0.8374, 0.5012, 0.5991], ["C", 0.0059, 0.834, 0.5992], ["C", 0.0004, 0.3324, 0.6012], ["Si", 0.1669, 0.6663, 0.5572], ["Si", 0.3338, 0.0004, 0.5569], ["Si", 0.1671, 0.1668, 0.5578], ["Si", 0.3327, 0.4989, 0.5579], ["Si", 0.5008, 0.8331, 0.5575], ["Si", 0.5002, 0.3334, 0.5574], ["Si", 0.6666, 0.666, 0.5576], ["Si", 0.8333, 0.9993, 0.5575], ["Si", 0.6666, 0.1669, 0.5574], ["Si", 0.8339, 0.4999, 0.5571], ["Si", 0.0013, 0.8337, 0.5571], ["Si", 0.0001, 0.3331, 0.558], ["C", 0.1667, 0.5, 0.5432], ["C", 0.3333, 0.8333, 0.5432], ["C", 0.1667, 1.0, 0.5432], ["C", 0.3333, 0.3333, 0.5432], ["C", 0.5, 0.6667, 0.5432], ["C", 0.5, 0.1667, 0.5432], ["C", 0.6667, 0.5, 0.5432], ["C", 0.8333, 0.8333, 0.5432], ["C", 0.6667, 1.0, 0.5432], ["C", 0.8333, 0.3333, 0.5432], ["C", 0.0, 0.6667, 0.5432], ["C", 0.0, 0.1667, 0.5432], ["Si", 0.1667, 0.5, 0.5008], ["Si", 0.3333, 0.8333, 0.5008], ["Si", 0.1667, 1.0, 0.5008], ["Si", 0.3333, 0.3333, 0.5008], ["Si", 0.5, 0.6667, 0.5008], ["Si", 0.5, 0.1667, 0.5008], ["Si", 0.6667, 0.5, 0.5008], ["Si", 0.8333, 0.8333, 0.5008], ["Si", 0.6667, 1.0, 0.5008], ["Si", 0.8333, 0.3333, 0.5008], ["Si", 0.0, 0.6667, 0.5008], ["Si", 0.0, 0.1667, 0.5008], ["C", 0.1667, 0.6667, 0.4867], ["C", 0.3333, 0.0, 0.4867], ["C", 0.1667, 0.1667, 0.4867], ["C", 0.3333, 0.5, 0.4867], ["C", 0.5, 0.8333, 0.4867], ["C", 0.5, 0.3333, 0.4867], ["C", 0.6667, 0.6667, 0.4867], ["C", 0.8333, 0.0, 0.4867], ["C", 0.6667, 0.1667, 0.4867], ["C", 0.8333, 0.5, 0.4867], ["C", 0.0, 0.8333, 0.4867], ["C", 0.0, 0.3333, 0.4867], ["Si", 0.1667, 0.6667, 0.4445], ["Si", 0.3333, 0.0, 0.4445], ["Si", 0.1667, 0.1667, 0.4445], ["Si", 0.3333, 0.5, 0.4445], ["Si", 0.5, 0.8333, 0.4445], ["Si", 0.5, 0.3333, 0.4445], ["Si", 0.6667, 0.6667, 0.4445], ["Si", 0.8333, 0.0, 0.4445], ["Si", 0.6667, 0.1667, 0.4445], ["Si", 0.8333, 0.5, 0.4445], ["Si", 0.0, 0.8333, 0.4445], ["Si", 0.0, 0.3333, 0.4445], ["C", 1.0, 0.5, 0.4305], ["C", 0.1667, 0.8333, 0.4305], ["C", 0.0, 0.0, 0.4305], ["C", 0.1667, 0.3333, 0.4305], ["C", 0.3333, 0.6667, 0.4305], ["C", 0.3333, 0.1667, 0.4305], ["C", 0.5, 0.5, 0.4305], ["C", 0.6667, 0.8333, 0.4305], ["C", 0.5, 1.0, 0.4305], ["C", 0.6667, 0.3333, 0.4305], ["C", 0.8333, 0.6667, 0.4305], ["C", 0.8333, 0.1667, 0.4305], ["Si", 1.0, 0.5, 0.3881], ["Si", 0.1667, 0.8333, 0.3881], ["Si", 0.0, 0.0, 0.3881], ["Si", 0.1667, 0.3333, 0.3881], ["Si", 0.3333, 0.6667, 0.3881], ["Si", 0.3333, 0.1667, 0.3881], ["Si", 0.5, 0.5, 0.3881], ["Si", 0.6667, 0.8333, 0.3881], ["Si", 0.5, 1.0, 0.3881], ["Si", 0.6667, 0.3333, 0.3881], ["Si", 0.8333, 0.6667, 0.3881], ["Si", 0.8333, 0.1667, 0.3881], ["C", 0.1667, 0.6667, 0.374], ["C", 0.3333, 0.0, 0.374], ["C", 0.1667, 0.1667, 0.374], ["C", 0.3333, 0.5, 0.374], ["C", 0.5, 0.8333, 0.374], ["C", 0.5, 0.3333, 0.374], ["C", 0.6667, 0.6667, 0.374], ["C", 0.8333, 0.0, 0.374], ["C", 0.6667, 0.1667, 0.374], ["C", 0.8333, 0.5, 0.374], ["C", 0.0, 0.8333, 0.374], ["C", 0.0, 0.3333, 0.374], ["H", 0.1667, 0.6667, 0.35], ["H", 0.3333, 0.0, 0.35], ["H", 0.1667, 0.1667, 0.35], ["H", 0.3333, 0.5, 0.35], ["H", 0.5, 0.8333, 0.35], ["H", 0.5, 0.3333, 0.35], ["H", 0.6667, 0.6667, 0.35], ["H", 0.8333, 0.0, 0.35], ["H", 0.6667, 0.1667, 0.35], ["H", 0.8333, 0.5, 0.35], ["H", 0.0, 0.8333, 0.35], ["H", 0.0, 0.3333, 0.35], ["Si", 0.999, 0.5045, 0.001], ["Si", 0.1635, 0.8333, 0.0006], ["Si", 0.0038, 0.0051, 0.0004], ["Si", 0.1644, 0.3336, 0.0011], ["Si", 0.3278, 0.6644, 0.9999], ["Si", 0.3307, 0.1671, 0.0003], ["Si", 0.4929, 0.4992, 0.9985], ["Si", 0.6638, 0.8322, 0.9998], ["Si", 0.4954, 0.9975, 0.0005], ["Si", 0.6675, 0.334, 0.9979], ["Si", 0.8284, 0.6674, 0.9989], ["Si", 0.8314, 0.1667, 0.9998], ["C", 0.1657, 0.6684, 0.0147], ["C", 0.3305, 0.0004, 0.0141], ["C", 0.1676, 0.1694, 0.015], ["C", 0.3304, 0.5006, 0.0143], ["C", 0.4966, 0.8314, 0.0136], ["C", 0.5001, 0.3348, 0.0123], ["C", 0.6614, 0.6651, 0.0135], ["C", 0.8324, 0.0, 0.0134], ["C", 0.6641, 0.1662, 0.0133], ["C", 0.8304, 0.5007, 0.0134], ["C", 0.9972, 0.8341, 0.0135], ["C", 0.9973, 0.3346, 0.0138], ["Si", 0.1667, 0.667, 0.0567], ["Si", 0.3327, 0.0, 0.0564], ["Si", 0.1671, 0.1671, 0.0568], ["Si", 0.3332, 0.5004, 0.0564], ["Si", 0.4992, 0.8325, 0.0562], ["Si", 0.5005, 0.3339, 0.0556], ["Si", 0.6654, 0.666, 0.0559], ["Si", 0.8331, 0.9997, 0.056], ["Si", 0.6663, 0.1669, 0.0559], ["Si", 0.8322, 0.4998, 0.056], ["Si", 0.9992, 0.8332, 0.056], ["Si", 0.9994, 0.3334, 0.0563], ["C", 0.1667, 0.5, 0.0703], ["C", 0.3333, 0.8333, 0.0703], ["C", 0.1667, 1.0, 0.0703], ["C", 0.3333, 0.3333, 0.0703], ["C", 0.5, 0.6667, 0.0703], ["C", 0.5, 0.1667, 0.0703], ["C", 0.6667, 0.5, 0.0703], ["C", 0.8333, 0.8333, 0.0703], ["C", 0.6667, 1.0, 0.0703], ["C", 0.8333, 0.3333, 0.0703], ["C", 0.0, 0.6667, 0.0703], ["C", 0.0, 0.1667, 0.0703], ["Si", 0.1667, 0.5, 0.1128], ["Si", 0.3333, 0.8333, 0.1128], ["Si", 0.1667, 1.0, 0.1128], ["Si", 0.3333, 0.3333, 0.1128], ["Si", 0.5, 0.6667, 0.1128], ["Si", 0.5, 0.1667, 0.1128], ["Si", 0.6667, 0.5, 0.1128], ["Si", 0.8333, 0.8333, 0.1128], ["Si", 0.6667, 1.0, 0.1128], ["Si", 0.8333, 0.3333, 0.1128], ["Si", 0.0, 0.6667, 0.1128], ["Si", 0.0, 0.1667, 0.1128], ["C", 0.1667, 0.6667, 0.1269], ["C", 0.3333, 0.0, 0.1269], ["C", 0.1667, 0.1667, 0.1269], ["C", 0.3333, 0.5, 0.1269], ["C", 0.5, 0.8333, 0.1269], ["C", 0.5, 0.3333, 0.1269], ["C", 0.6667, 0.6667, 0.1269], ["C", 0.8333, 0.0, 0.1269], ["C", 0.6667, 0.1667, 0.1269], ["C", 0.8333, 0.5, 0.1269], ["C", 0.0, 0.8333, 0.1269], ["C", 0.0, 0.3333, 0.1269], ["Si", 0.1667, 0.6667, 0.1691], ["Si", 0.3333, 0.0, 0.1691], ["Si", 0.1667, 0.1667, 0.1691], ["Si", 0.3333, 0.5, 0.1691], ["Si", 0.5, 0.8333, 0.1691], ["Si", 0.5, 0.3333, 0.1691], ["Si", 0.6667, 0.6667, 0.1691], ["Si", 0.8333, 0.0, 0.1691], ["Si", 0.6667, 0.1667, 0.1691], ["Si", 0.8333, 0.5, 0.1691], ["Si", 0.0, 0.8333, 0.1691], ["Si", 0.0, 0.3333, 0.1691], ["C", 1.0, 0.5, 0.1831], ["C", 0.1667, 0.8333, 0.1831], ["C", 0.0, 0.0, 0.1831], ["C", 0.1667, 0.3333, 0.1831], ["C", 0.3333, 0.6667, 0.1831], ["C", 0.3333, 0.1667, 0.1831], ["C", 0.5, 0.5, 0.1831], ["C", 0.6667, 0.8333, 0.1831], ["C", 0.5, 1.0, 0.1831], ["C", 0.6667, 0.3333, 0.1831], ["C", 0.8333, 0.6667, 0.1831], ["C", 0.8333, 0.1667, 0.1831], ["Si", 1.0, 0.5, 0.2255], ["Si", 0.1667, 0.8333, 0.2255], ["Si", 0.0, 0.0, 0.2255], ["Si", 0.1667, 0.3333, 0.2255], ["Si", 0.3333, 0.6667, 0.2255], ["Si", 0.3333, 0.1667, 0.2255], ["Si", 0.5, 0.5, 0.2255], ["Si", 0.6667, 0.8333, 0.2255], ["Si", 0.5, 1.0, 0.2255], ["Si", 0.6667, 0.3333, 0.2255], ["Si", 0.8333, 0.6667, 0.2255], ["Si", 0.8333, 0.1667, 0.2255], ["C", 0.1667, 0.6667, 0.2396], ["C", 0.3333, 0.0, 0.2396], ["C", 0.1667, 0.1667, 0.2396], ["C", 0.3333, 0.5, 0.2396], ["C", 0.5, 0.8333, 0.2396], ["C", 0.5, 0.3333, 0.2396], ["C", 0.6667, 0.6667, 0.2396], ["C", 0.8333, 0.0, 0.2396], ["C", 0.6667, 0.1667, 0.2396], ["C", 0.8333, 0.5, 0.2396], ["C", 0.0, 0.8333, 0.2396], ["C", 0.0, 0.3333, 0.2396], ["H", 0.1667, 0.6667, 0.2636], ["H", 0.3333, 0.0, 0.2636], ["H", 0.1667, 0.1667, 0.2636], ["H", 0.3333, 0.5, 0.2636], ["H", 0.5, 0.8333, 0.2636], ["H", 0.5, 0.3333, 0.2636], ["H", 0.6667, 0.6667, 0.2636], ["H", 0.8333, 0.0, 0.2636], ["H", 0.6667, 0.1667, 0.2636], ["H", 0.8333, 0.5, 0.2636], ["H", 0.0, 0.8333, 0.2636], ["H", 0.0, 0.3333, 0.2636], ["O", 0.3738, 0.4607, 0.7436], ["O", 0.125, 0.3145, 0.7942], ["Y", 0.6949, 0.8661, 0.794], ["Y", 0.5382, 0.1863, 0.679], ["O", 0.5539, 0.1676, 0.8412], ["Y", 0.7266, 0.1496, 0.8659], ["O", 0.1687, 0.3367, 0.9644], ["O", 0.1264, 0.5013, 0.9165], ["O", 0.7968, 0.3815, 0.8888], ["O", 0.6732, 0.5495, 0.8825], ["O", 0.8605, 0.8124, 0.7904], ["Y", 0.7384, 0.9866, 0.6881], ["O", 0.2292, 0.7599, 0.7055], ["O", 0.8205, 0.151, 0.6504], ["Y", 0.0195, 0.7007, 0.6807], ["O", 0.8352, 0.1688, 0.9629], ["O", 0.4946, 0.9961, 0.6503], ["O", 0.6772, 0.3517, 0.6501], ["O", 0.6732, 0.8206, 0.6517], ["O", 0.9768, 0.6673, 0.9122], ["Y", 0.9961, 0.7219, 0.8133], ["Ti", 0.1239, 0.6858, 0.9359], ["O", 0.3155, 0.6559, 0.9621], ["Y", 0.3583, 0.5457, 0.807], ["Y", 0.6546, 0.6243, 0.9308], ["O", 0.8675, 0.2977, 0.7777], ["O", 0.396, 0.3141, 0.8047], ["O", 0.4148, 0.6105, 0.9093], ["Ti", 0.0888, 0.266, 0.8729], ["O", 0.1673, 0.0985, 0.7612], ["Y", 0.5771, 0.3982, 0.8383], ["O", 0.3283, 0.1642, 0.9632], ["O", 0.3721, 0.1444, 0.7141], ["O", 0.4845, 0.9876, 0.9639], ["O", 0.8516, 0.675, 0.6488], ["Y", 0.2361, 0.9312, 0.74], ["Y", 0.655, 0.1428, 0.7526], ["O", 0.0072, 0.5149, 0.6513], ["O", 0.9095, 0.7818, 0.8575], ["O", 0.032, 0.9953, 0.9104], ["Y", 0.1597, 0.117, 0.681], ["O", 0.9225, 0.1957, 0.9004], ["Y", 0.4138, 0.9567, 0.8192], ["Ti", 0.9975, 0.37, 0.8089], ["O", 0.8346, 0.6109, 0.713], ["O", 0.4325, 0.017, 0.7715], ["Y", 0.6745, 0.6304, 0.6771], ["O", 0.6775, 0.7645, 0.7164], ["Y", 0.8845, 0.3474, 0.9312], ["Y", 0.2443, 0.6317, 0.8719], ["Y", 0.1222, 0.9028, 0.879], ["O", 0.6918, 0.8249, 0.9061], ["Y", 0.9819, 0.3295, 0.6781], ["Y", 0.4985, 0.1501, 0.9334], ["Y", 0.4232, 0.2958, 0.7541], ["O", 0.5684, 0.6089, 0.8255], ["Y", 0.1802, 0.1343, 0.8096], ["O", 0.0158, 0.4146, 0.7242], ["Ti", 0.356, 0.8227, 0.6728], ["O", 0.6605, 0.8321, 0.9626], ["O", 0.5021, 0.8775, 0.7014], ["O", 0.808, 0.5101, 0.8328], ["O", 0.792, 0.0267, 0.7578], ["O", 0.0852, 0.5588, 0.8027], ["O", 0.3441, 0.1622, 0.6504], ["O", 0.7109, 0.1733, 0.7057], ["O", 0.8145, 0.6658, 0.9629], ["O", 0.0651, 0.905, 0.7075], ["Ti", 0.1876, 0.1325, 0.9311], ["O", 0.6733, 0.3267, 0.9604], ["O", 0.2763, 0.7973, 0.9087], ["O", 0.4767, 0.737, 0.7758], ["O", 0.304, 0.0956, 0.9067], ["O", 0.4967, 0.4926, 0.6511], ["O", 0.9998, 0.9886, 0.65], ["O", 0.0342, 0.7358, 0.7613], ["O", 0.1606, 0.8246, 0.9637], ["O", 0.2017, 0.9411, 0.8272], ["O", 0.6944, 0.9572, 0.8377], ["O", 0.981, 0.14, 0.7037], ["Y", 0.8979, 0.4974, 0.7486], ["Y", 0.4468, 0.6819, 0.7305], ["O", 0.1984, 0.8386, 0.6497], ["O", 0.3756, 0.7458, 0.8348], ["O", 0.3387, 0.6735, 0.6511], ["Y", 0.8526, 0.0089, 0.9326], ["Ti", 0.274, 0.4781, 0.9346], ["Ti", 0.8678, 0.5684, 0.8739], ["O", 0.0996, 0.1239, 0.8556], ["O", 0.1541, 0.3137, 0.6528], ["O", 0.2194, 0.3026, 0.91], ["O", 0.9459, 0.2827, 0.8458], ["Y", 0.701, 0.7647, 0.8605], ["O", 0.4739, 0.4994, 0.9614], ["O", 0.0233, 0.0299, 0.9641], ["O", 0.6109, 0.0577, 0.9087], ["Y", 0.4949, 0.8356, 0.9296], ["Y", 0.8892, 0.8162, 0.7406], ["Y", 0.0123, 0.2245, 0.749], ["O", 0.0653, 0.6657, 0.8594], ["O", 0.0061, 0.5202, 0.9643], ["O", 0.228, 0.4325, 0.8527], ["O", 0.6526, 0.3482, 0.7535]]}, "definitions": "The barrier for holes is the channel's valence edge less the insulator's, and that for electrons is the insulator's conduction edge less the channel's. By our own rule, the glass's valence edge passes over one filled level for every 20 anions, which in oxides usually puts it 0.2 to 0.7 eV under the highest, and with nitrogen can put it further. Its conduction edge passes over up to as many empty levels that are spread over fewer than ten atoms.", "run_times": ["r²SCAN and HSE06 on the channel's crystal (8 atoms): 8 s on 16 vCPUs (Intel Xeon).", "melt, quench and vibrations of the glass with PET-MAD, 6 runs (104 atoms): 2,164 to 2,673 s each on 4 vCPUs (AMD EPYC).", "r²SCAN relaxation of the glass in the DFT code, 6 runs (104 atoms): 203 to 1,506 s each on 16 vCPUs (AMD EPYC, Intel Xeon).", "levels of the glass in the DFT code, once with HSE06 and twice with dielectric-dependent PBE0, 6 runs (104 atoms): 273 to 730 s each on 16 vCPUs (AMD EPYC, Intel Xeon).", "melt and quench of the insulator on the channel with PET-MAD, 10 runs (271 atoms): 1,185 to 1,852 s each on 16 vCPUs (AMD EPYC).", "r²SCAN relaxation of the stack in the DFT code, 10 runs (367 atoms): 269 to 738 s each on 16 vCPUs (Intel Xeon)."]}